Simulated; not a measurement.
{"formula": "YMg2Al5", "space_group": "I4/mmm", "property": "electric field gradients and quadrupole couplings", "method": {"name": "r²SCAN", "program": "dft", "known_error": "In our tests on 74 crystals, 83 quadrupole couplings of various elements lay typically 10% from the measured ones, and within 25% four times in five, though small ones can be far off."}, "notes": ["The gradients are for atoms at rest. Vzz is the tensor's principal value of largest size. A coupling is the size of eQVzz/h, for the isotope's tabulated quadrupole moment Q (Stone, IAEA, INDC(NDS)-0833, 2021). A site's number counts its element's sites in the structure's order."], "caution": "Some of these results are doubtful; see the notes after them.", "values": {"sites": {"Y": {"Vzz_1e21_V_per_m2": 1.11, "asymmetry": 0.0}, "Mg": {"Vzz_1e21_V_per_m2": -0.02}, "Al1": {"Vzz_1e21_V_per_m2": 2.49, "asymmetry": 0.0, "Vzz_axis": "along c", "isotope": "27Al", "quadrupole_coupling_size_MHz": 8.84, "highest_NQR_line_MHz": 2.65}, "Al2": {"Vzz_1e21_V_per_m2": 1.04, "asymmetry": 0.43, "Vzz_axis": "at right angles to c", "isotope": "27Al", "quadrupole_coupling_size_MHz": 3.7, "highest_NQR_line_MHz": 1.07}}}, "structure": {"cell": {"a": 4.213, "c": 17.226}, "sites": [["Y", "2a", 0, 0, 0], ["Mg", "4e", 0, 0, 0.2471], ["Al", "2b", 0, 0, 0.5], ["Al", "8g", 0, 0.5, 0.1267]], "relaxed_in": "r²SCAN", "starting_structure": "a calculated one from the Alexandria database"}, "ground_state": {"method": "r²SCAN", "program": "dft", "energy_above_hull_meV_per_atom": 74, "magnetic_order": "none"}, "notes_on_the_results": {"notes": ["By Löwdin's projections, Al1's p orbital along the axis of Vzz holds 0.57 electrons, and the two across it 0.73 each on average; Al2's p orbital along the axis of Vzz holds 0.74 electrons, and the two across it 0.89 each on average. These counts move charge from anions to cations, so they compare only between sites with like neighbours, and to about 0.03 electron. In our tests an imbalance of under 0.2 electron followed the gradient poorly.", "At Y and Mg, a coarser mesh of k-points may change the gradient by up to a quarter, or by 0.04 × 10²¹ V/m² where it is small.", "At Mg the asymmetry comes out as 0.00, and 25Mg's coupling and highest NQR line as 0.09 and 0.027 MHz. Only Vzz is given as a value, and it shows only that the gradient is near zero, since in a metal so small a one may be mostly the k-mesh's noise."]}, "run_times": {"this_property": ["r²SCAN single point with electric field gradients (8 atoms, 2,700 k-points): 4 s on 16 vCPUs (AMD EPYC).", "r²SCAN single point with electric field gradients (8 atoms, 1,125 k-points): 8 s on 4 vCPUs (AMD EPYC).", "r²SCAN single point (8 atoms, 576 k-points): 16 s on 4 vCPUs (Intel Xeon).", "Together these used 2.7 vCPU-minutes."]}}